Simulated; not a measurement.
{"material": "amorphous Zn₄₆In₃₉Hf₁₅ oxide", "family": "amorphous oxide semiconductors", "design": {"base": "Zn", "second": "Hf", "second_percent": 15, "third": "In", "third_percent": 39, "fourth": null, "fourth_percent": 0}, "nominal_atomic_percent": {"Hf": 6.4, "In": 16.63, "O": 57.36, "Zn": 19.62}, "method": "The learned potential PET-MAD-S 1.6 cooled 6 melts of about 96 atoms (starting temperature 2800 to 3300 K) at 61 to 210 K/ps, with its pressure corrected to DFT's, to 45% of their starting temperature, and then to 300 K in a few ps. r²SCAN+rVV10 then relaxed each glass's atoms and volume at 0 K. Springs kept the hot anions from pairing. So fast a quench leaves more disorder than a real glass has, and the composition may really crystallise or unmix. VASP then calculated the cells in r²SCAN+rVV10 at one k-point, without spin. A cell counts as relaxed if no force is over 0.15 eV/Å. A learned potential proposes how the ions follow a strain or a field, and directions in which it slides are pinned. That can leave one cell's modulus a fifth too high. The moduli are Voigt's averages, an upper bound. Neighbours are counted within 1.32 times the cation's usual distance to its three nearest anions, and their means are over the cations. The mean bond length averages each kind of bond's median. The formation energy is from the elements' crystals and molecules, whose runs had their own cutoff and k-meshes, with no correction. The electrons' responses are plain r²SCAN's. ε∞ is from our DFT code, by perturbation theory on a 3×3×3 mesh, with the cells as VASP had relaxed them. The ions' part of κ is VASP's, with Born charges from a finite field at one k-point. The spectrum is VASP's, of independent electrons on a 3×3×3 mesh, with the empty bands raised by HSE06's shift. Tauc's line is fitted where α is 30,000 to 200,000 per cm, and no gap is given where it ends well below the cells' lowest transitions. The index is at 633 nm, from our DFT code's ε∞, with that spectrum's dispersion.", "check_against_measurements": {"summary": "Against measurements on dense films and bulk glasses of oxides and oxynitrides, this method's mean error, and its root-mean-square error in a change, were: density 1% low and 5% (45 cases); Young's modulus 18% low and 21% (29 cases); index 1% high and 3% (34 cases); dielectric constant κ 3% low and 37% (76 cases); Tauc gap 13% low and 23% (31 cases, and 1 with no value). Over amorphous materials of all sorts, they were 1% high and 2% for 50 bond lengths, and 1% high and 13% for 53 coordination numbers. No formation energy or thermal conductivity was compared. Those cases had ε∞ from VASP's finite field at one k-point, so the index and κ with our DFT code's ε∞ haven't been compared with measurements.", "properties": {"density": {"bar": "met", "least_change_taken_as_resolved": "12%"}, "Young's modulus": {"bar": "missed, with an error in a change of 21% (23% among films), against a bar of 11% and 64% for predicting no change", "least_change_taken_as_resolved": "26%"}, "refractive index": {"bar": "missed, with an error in a change of 4.1% among films, against a bar of 3.5% and 19% for predicting no change", "least_change_taken_as_resolved": "7%"}, "dielectric constant κ": {"bar": "missed, with an error in a change of 37% (45% among films), against a bar of 15% and 90% for predicting no change", "least_change_taken_as_resolved": "57%"}, "mean bond length": {"bar": "missed, with an error in a change of 2.7% among films, against a bar of 2% and 22% for predicting no change", "least_change_taken_as_resolved": "4%"}, "mean coordination number": {"bar": "missed, with an error in a change of 13% (15% among films), against a bar of 10% and 69% for predicting no change", "least_change_taken_as_resolved": "17%"}}}, "density_g_per_cm3": {"mean": 6.888, "standard_error": 0.058, "cells": 6}, "youngs_modulus_gpa": {"mean": 107.254, "standard_error": 3.798, "cells": 6}, "refractive_index": {"mean": 2.136, "standard_error": 0.005, "cells": 4}, "static_dielectric_constant": {"mean": 16.571, "standard_error": 0.3, "cells": 4}, "mean_coordination": {"mean": 5.065, "standard_error": 0.052, "cells": 6}, "mean_bond_length_angstrom": {"mean": 2.081, "standard_error": 0.004, "cells": 6}, "formation_energy_ev_per_atom": {"mean": -2.048, "standard_error": 0.012, "cells": 6}, "reuss_lower_bound_on_youngs_modulus_gpa": 96.324, "neighbours": {"Hf": {"O": {"number": 6.027, "median_distance_angstrom": 2.088}}, "In": {"O": {"number": 5.573, "median_distance_angstrom": 2.159}}, "O": {"Hf": {"number": 0.672, "median_distance_angstrom": 2.088}, "In": {"number": 1.611, "median_distance_angstrom": 2.159}, "Zn": {"number": 1.485, "median_distance_angstrom": 1.993}}, "Zn": {"O": {"number": 4.325, "median_distance_angstrom": 1.993}}}, "notes_on_the_results": {"remarks": ["1 of the 6 melts showed Bragg peaks at first, and ended amorphous only when cooled again, faster.", "HSE06's highest filled and lowest empty levels at Γ, which may be a defect's, lie 2.66, 2.55, 2.98, 2.63 eV apart in the cells. It puts the six levels on each side of the gap 1.19 eV further apart, on average, than r²SCAN does.", "No Tauc gap is given, since the fitted line ends below the cells' lowest transitions.", "The cells' own indices are 2.128, 2.143, 2.127, 2.146, and those cells' mean density is 6.936 g/cm³."]}, "run_times": ["r²SCAN response to a field in our DFT code, 4 runs (96 to 99 atoms): 28 to 40 s each on one H100."]}